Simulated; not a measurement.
{"property": "XPS core-level shifts at a defect", "host": "α-Al₂O₃", "formula": "Al2O3", "space_group": "R-3c", "defect": "C on a site of O next to Si on a site of Al", "symbol": "C_O–Si_Al(-3)", "charge": -3, "series": ["Core-level shifts of C in α-Al₂O₃", "Core-level shifts of Si in α-Al₂O₃", "Core-level shifts of the host's atoms around a guest on a site of O next to Si on a site of Al in α-Al₂O₃"], "method": "Every value is calculated by DFT, and not measured, in the plane-wave PAW program VASP 6.6.1. The cell has 190 sites, on a lattice from r²SCAN in our DFT code, with one mean-value k-point, a cutoff of 410 eV and the PAW files Al_GW, C, O and Si_GW. The start is the lowest state of this charge in an earlier search of many sites, shapes and spins, in r²SCAN and HSE06. Its relaxation is in the meta-GGA r²SCAN, as a closed shell. That state's bonds, charges and core levels are used to choose at most three atoms, within 5.5 Å of the defect. On that structure, r²SCAN, the screened hybrid HSE06 and the GGA PBEsol give each one's binding energy as the difference of two total energies (ΔSCF), without and with a whole core hole. Its electron leaves the cell, the valence electrons relax, and the atoms and the other core electrons are held. The hole has no spin, and there is no spin–orbit coupling. Such an energy holds a constant of the PAW file, so only its shift is given, from a reference in the same supercell. Our own code aligns each cell with the perfect one by its far atoms' core levels, and takes out the potential of a charged defect's images, as Kumagai and Oba's point charges (Phys. Rev. B 89, 195205) in the crystal's calculated static permittivity. Bader charges are from critic2, with the smooth valence density summed in the whole density's basins, so they can differ from all-electron ones. The warm-ups start from neutral atoms' density, which in a charged cell draws a harmless warning from VASP's mixer (BRMIX).", "definitions": "A positive shift is to a higher binding energy. It's that between two peaks of one sample, with one Fermi level, in the limit of few defects. A defect that moves the Fermi level also moves all the peaks together, which isn't counted. A charged defect's own potential is counted, with no screening by free carriers or by a nearby defect of the other sign. The initial-state part is from the Kohn–Sham core level in the ground state, and the screening part is the rest, which is negative where the electrons screen the hole better than at the reference. The final state is the one that an SCF with a closed shell reached, and there are no satellites, widths or intensities. Few atoms lie beside a dilute defect, so a shift doesn't show that its peak could be seen. A small v is a vacancy.", "lab_check": "This method missed its lab check, whose mark was a mean miss of 25%. On 36 shifts of a host's atom with one or two known bonds changed, r²SCAN's mean miss was 0.63 eV, or 56% of the measured shifts' mean size (59% in HSE06 and 52% in PBEsol). Of the 34 that were measured at 0.3 eV or more, it gave 33 the right sign and 1 almost no shift, but it gave the smaller shift of Si–H in silicon the wrong sign. All are lines of O, C, Si, Ge or As, so no metal's line was checked, and none was measured at a lone defect in a bulk crystal. They are of the same bond at a surface, at an interface or in a film, where its strain, screening and charge differ. Our shift was too large in 13 of the 14 where our defect was charged (mostly O–H), and too small in 15 of the 22 where it was neutral. On 6 shifts between two forms of a guest, mostly in heavily doped or implanted samples, r²SCAN's mean miss was 2.55 eV (89%), with every sign right. Most of that miss is from two shifts in SiO₂ between forms of opposite charge, which it made about 2.5 times too large.", "known_error": "In our tests in r²SCAN, a cell about twice as large moved 35 shifts at 16 charged defects by a mean 0.02 eV (1.5% of their mean size) and at most 0.08, and 12 shifts at 6 neutral ones by a mean 0.04 eV (6%) and at most 0.15, at a deep defect in silicon. A cutoff of 600 eV with harder PAW files for the light elements moved 20 shifts by a mean 0.01 eV (0.7%). Like atoms' core levels in the perfect cells differ by up to 0.04 eV, and mostly by under 0.01, so a shift of under 0.1 eV means little. Searching 61 defects again, with three times the random moves, found a lower state at 7 of their 183 stable charges (4%).", "notes": ["In our tests on a few gas molecules, the frozen core of this PAW file for Si made Si 2p shifts about 10% larger than all-electron ΔSCF's in PySCF with bonds to F or Cl, and about 20% with bonds to O.", "In our tests on a few gas molecules, the frozen core of this PAW file for Al put two Al 2p shifts a mean 0.15 eV (12%) off all-electron ΔSCF's in PySCF."], "lines": [{"line": "C 1s", "atom": "C1", "which": "the defect's own C", "neighbours_in_r²SCAN": "1 Si at 1.70 Å and 3 Al at 1.88 to 1.96 Å", "Bader_charge_in_r²SCAN_e": -2.81, "against": "the line of C_Al(+1) in the same crystal", "note": "With the hole in the reference the lowest empty level lies only 0.16 eV in r²SCAN and 0.14 eV in PBEsol above the highest filled one, at this k-point. So some charge may have fallen towards that hole, or another final state may lie close by, and this shift is less sure.", "shift_eV": {"r²SCAN": -13.67, "HSE06": -13.94, "PBEsol": -12.72}, "agreement_between_methods": "The three methods agree on the sign. They span 1.22 eV, or 9% of their mean size.", "parts_in_r²SCAN_eV": {"initial_state": -12.95, "screening": -0.72}, "alignment_and_images_included_in_r²SCAN_eV": -1.26, "reference_sites_in_r²SCAN": [{"neighbours": "3 O at 1.30 Å", "Bader_charge_e": 2.31}]}, {"line": "Si 2p", "atom": "Si2", "which": "the defect's own Si", "neighbours_in_r²SCAN": "1 C at 1.70 Å and 2 O at 1.80 Å", "Bader_charge_in_r²SCAN_e": 1.61, "against": "the line of Si_Al(+1) in the same crystal", "shift_eV": {"r²SCAN": -6.41, "HSE06": -6.28, "PBEsol": -5.94}, "agreement_between_methods": "The three methods agree on the sign. They span 0.47 eV, or 8% of their mean size.", "parts_in_r²SCAN_eV": {"initial_state": -5.98, "screening": -0.43}, "alignment_and_images_included_in_r²SCAN_eV": -1.32, "reference_sites_in_r²SCAN": [{"neighbours": "6 O at 1.76 to 1.87 Å", "Bader_charge_e": 3.21}]}, {"line": "Al 2p", "atom": "Al6", "which": "the Al whose bonds the defect changes most, or one of several such, which is on or near a site of its own, 1.9 Å from the nearest part of the defect", "neighbours_in_r²SCAN": "5 O at 1.77 to 2.22 Å and 1 C at 1.89 Å", "Bader_charge_in_r²SCAN_e": 2.47, "against": "the line of Al in the perfect crystal", "shift_eV": {"r²SCAN": -2.56, "HSE06": -2.53, "PBEsol": -2.44}, "agreement_between_methods": "The three methods agree on the sign. They span 0.12 eV, or 5% of their mean size.", "parts_in_r²SCAN_eV": {"initial_state": -2.31, "screening": -0.25}, "alignment_and_images_included_in_r²SCAN_eV": -0.94, "reference_sites_in_r²SCAN": [{"neighbours": "6 O at 1.86 to 1.97 Å", "Bader_charge_e": 2.51}]}], "structure_in_r²SCAN": {"shape": "One C lies on a 4-fold site of O, with 1 Si at 1.70 Å and 3 Al at 1.88 to 1.96 Å. One Si lies between the sites, with 1 C at 1.70 Å, 2 O at 1.80 Å and 1 Al at 2.33 Å. A 6-fold site of Al is empty, 1.87 Å from the C and 1.32 Å from the Si. Those two atoms are 1.70 Å apart.", "largest_force_eV_per_Å": 0.02, "triplet_above_the_closed_shell_at_this_structure_and_k_point_eV": 3.27, "nearest_and_most_shifted_atoms": {"columns": "atom, x, y and z (Å from the defect's middle), Bader charge (e), and initial-state shift (eV; Al 2p, C 1s, O 1s and Si 2p) from its own site in the perfect crystal, or for one of the defect's own atoms from its reference", "rows": ["C1 -0.503 0.982 0.098 -2.81 -12.95", "Si2 0.234 -0.467 0.610 +1.61 -5.98", "O3 -0.653 -1.964 0.155 -1.71 -0.60", "O4 1.975 -0.630 0.169 -1.70 -0.58", "Al5 -2.165 0.869 0.960 +2.46 -2.06", "Al6 0.300 2.054 -1.232 +2.47 -2.31", "Al7 0.205 2.249 1.414 +2.47 -1.97", "O8 1.044 -1.850 -2.149 -1.65 -2.09", "O9 -1.292 -0.557 -2.215 -1.65 -2.34", "O10 1.082 0.825 -2.234 -1.65 -2.48", "Al11 0.275 -0.538 2.938 +2.43 -1.38", "Al12 0.278 -0.512 -3.184 +2.51 -1.73", "O13 1.322 1.069 2.406 -1.69 -1.62", "O14 -1.631 -0.445 2.429 -1.69 -1.63", "O15 -0.467 3.607 0.164 -1.68 -1.59", "O16 1.828 2.286 0.131 -1.68 -1.58"]}, "references": {"C_Al(+1)": "One C lies 0.86 Å from a 6-fold site of Al, with 3 O at 1.30 Å.", "Si_Al(+1)": "One Si lies on a 6-fold site of Al, with 6 O at 1.76 to 1.87 Å."}, "primitive_cell_Å": ["-4.7596 0.0000 0.0000", "2.3798 -4.1219 0.0000", "-2.3798 1.3740 4.3321"], "supercell_matrix": [[-2, -3, -1], [0, 2, -1], [3, 0, -1]], "nearest_image_Å": 12.7}, "run_times": ["r²SCAN relaxation in VASP, with core levels and a triplet's single point, 3 runs (190 atoms): 410 to 694 s each on 16 vCPUs (AMD EPYC).", "r²SCAN relaxation of the perfect cell in VASP, with core levels and Bader charges (190 atoms): 284 s on 16 vCPUs (AMD EPYC).", "r²SCAN single point in VASP, and its Bader charges in critic2, 4 runs (190 atoms): 224 to 268 s each on 16 vCPUs (AMD EPYC, Intel Xeon).", "r²SCAN single points without a core hole and with each, in VASP, from a semilocal warm-up, 5 runs (190 atoms): 301 to 817 s each on 16 vCPUs (AMD EPYC, Intel Xeon).", "HSE06 single point without a core hole, in VASP, from a semilocal warm-up, 4 runs (190 atoms): 970 to 1,161 s each on 16 vCPUs (AMD EPYC).", "HSE06 single point with a core hole, in VASP, from a semilocal warm-up, 7 runs (190 atoms): 994 to 1,529 s each on 16 vCPUs (AMD EPYC, Intel Xeon).", "PBEsol single points without a core hole and with each, in VASP, from a semilocal warm-up, 5 runs (190 atoms): 150 to 474 s each on 16 vCPUs (AMD EPYC).", "PBEsol single point without a core hole, in VASP, from a semilocal warm-up (190 atoms): 63 s on 16 vCPUs (Intel Xeon)."]}